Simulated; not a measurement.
{"formula": "ScInS2", "space_group": "R-3m", "property": "refractive index and optical absorption", "method": {"name": "r²SCAN by independent particles, moved to HSE06's gap, without excitons, local fields, phonons or spin–orbit coupling", "program": "dft", "known_error": "In our tests on 54 crystals with direct gaps over 1.2 eV, it missed the refractive index measured below the gap by 3% on average, while Abbe numbers were about a quarter too high, and absorption near the edge was often only half the measured."}, "notes": ["Coordinates of k are in the reciprocal axes of the conventional cell."], "caution": "The crystal's structure or ground state is in some doubt; see the notes after the results.", "values": {"refractive_index_at_long_wavelengths": 2.93, "electronic_permittivity": 8.59, "refractive_index_at_589_nm": 3.34, "refractive_index_at_589_nm_by_polarisation": {"across c": 3.27, "along c": 3.48}, "birefringence_at_long_wavelengths": 0.147, "birefringence_at_589_nm": 0.204, "abbe_number": null, "onset_of_direct_absorption_at_1_per_μm_eV": 2.36, "onset_above_band_gap_eV": 1.53, "onset_of_direct_absorption_at_10_per_μm_eV": 2.65, "direct_absorption_at_589_nm_per_μm": 0, "efficiency_of_an_ideal_solar_cell_0.5_μm_thick_by_direct_absorption_percent": 3.8}, "structure": {"cell": {"a": 3.753, "c": 22.289}, "sites": [["Sc", "3a", 0, 0, 0], ["In", "3b", 0, 0, 0.5], ["S", "6c", 0, 0, 0.2691]], "relaxed_in": "r²SCAN", "starting_structure": "a calculated one from the Alexandria database"}, "ground_state": {"method": "r²SCAN", "program": "dft", "energy_above_hull_meV_per_atom": 49, "magnetic_order": "none"}, "notes_on_the_results": {"notes": ["Every transition is moved up by 0.65 eV, which makes the least direct gap 2.18 eV, as in HSE06. The band gap in HSE06 is 0.83 eV, and without phonons nothing is absorbed between the two.", "The transition across r²SCAN's least direct gap, at the zone-boundary point k = (0, 0, 1.5), is weak: its Kane energy 2|p|²/m is 0.09 eV, as a mean over polarisations (0.13 across c and 0.00 along c). That is summed over the 2 transitions within about 0.03 eV of the lowest. The first transition at that point whose mean Kane energy is 1 eV or more lies 0.43 eV higher.", "Up to 9 eV, the mean ε₂, smoothed, has a peak of 19 at 5.0 eV.", "The mean index rises by 0.5056 from 656 to 486 nm, for an Abbe number of 4.6, which doesn't count, since the crystal absorbs at or near those wavelengths.", "Sunlight (AM1.5G) offers 52.8 mA/cm² above the band gap of 0.83 eV, of which a film 500 nm thick on a mirror, with no reflection at its front, absorbs 8.3 by direct transitions. With only the radiative loss of a perfect absorber with that gap, a film's efficiency would be 3.8%. With so indirect a gap a real film also absorbs with a phonon's help, as silicon does, and could be far more efficient.", "The onsets share the error of HSE06's gap. In our tests on 27 semiconductors to which it gave under 1 eV, HSE06 missed the measured gap by 0.2 eV on average.", "The remaining notes are on the crystal's structure and ground state.", "Another structure of this formula, one built by analogy with a form of TlScS₂, in space group P6_3/mmc, lies 7 meV per atom below the crystal.", "At its size, the gap in r²SCAN is typically 20 to 40% too narrow, by our tests, and can be under half the real one."]}, "run_times": {"this_property": ["HSE06 single point with band energies (4 atoms, 196 k-points, bands at 2 k-points): 11 s on 16 vCPUs (AMD EPYC).", "r²SCAN single point with independent-particle optics, 2 runs (4 atoms, 432 k-points): 6 s (1 k-point for the optics, 13 empty bands) and 2.0 min (23 empty bands) on 4 vCPUs (AMD EPYC).", "Together these used 11 vCPU-minutes."]}}